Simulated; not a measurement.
{"material": "ZrGa₂ on Si(110)", "family": "metallic compounds on silicon and germanium", "design": {"semiconductor": "Si", "face": "(110)", "contact": "ZrGa2"}, "name": "ZrGa₂ on Si(110)", "semiconductor": "Si", "semiconductor_face": "(110)", "contact": "ZrGa2", "contact_structure": "relaxed from COD 1522709", "contact_space_group": "Cmmm", "spin": "none, so any magnetic order is left out", "terminating_element": null, "segregated_element": null, "method": "Periodic cells of alternating semiconductor and contact, each with two interfaces and its own orientation of the contact, which takes the strain. The learned potential PET-MAD chose each cell's endings and arrangement. Our DFT code then relaxed all but the semiconductor's middle in r²SCAN (PAW, 480 eV). A barrier joins r²SCAN's Fermi level to the bulk's HSE06 band edges through the electrostatic potential in that middle, with spin–orbit coupling in the valence edge. It and the interface energy are means of the cell's two interfaces. The interface energy is against the bulk semiconductor and the strained contact, whose strain energy is the learned potential's, at the chemical potentials given, which are in the middle of any range that is left free, and against the pure element for any added atoms. That with no reservoir has each cell at the potentials that favour it least, of those that the two crystals allow. A relaxation has settled once its forces are under 0.12 eV/Å and the next step promises under 0.03 eV, or once they are under 0.35 eV/Å and two steps have gained under 0.03 eV.", "check_against_measurements": {"summary": "This method failed its comparison with measurements on such contacts. Against published barriers of 12 compound contacts on Si and Ge, half of them sputtered nitrides and most with one reading, it was 0.30 eV off (root mean square). The difference between two contacts was 0.36 eV off, which is worse than the 0.26 eV of predicting none, and had the right sign in only 7 of 18 pairs that differ by 0.2 eV or more. Three of the nitrides, including the worst miss, had an amorphous layer at the interface, which the calculation lacks, but it fails without them too. SiGe and interface energies are unchecked. So these values are this method's, and aren't known to be a real contact's.", "properties": {}}, "notes": ["every interface is clean and at 0 K; the search lets the outer 3 to 4 Å of each crystal mix, which for a reactive metal can take up most or all of the contact, as that may be only 11 Å thick", "the search is short and can miss the lowest arrangement, and the barriers have no image lowering or band bending", "the k-mesh is shifted to leave out the zone's centre, so states at a band's very edge aren't sampled; a negative barrier means that the Fermi level lies in the band, and its size is rough", "VASP supplied the band edges' small steps from the k-mesh to the true extrema, and the spin–orbit shift"], "caution": "Some of these results are doubtful; see the notes after them.", "electron_barrier_eV": 0.4, "hole_barrier_eV": 0.71, "hse06_band_gap_eV": 1.12, "interface_energy_J_per_m2": 0.82, "interface_energy_with_no_reservoir_J_per_m2": 1.49, "values_are": "means over the cells", "cells_without_a_result": 0, "barrier_standard_error_eV": 0.08, "barrier_standard_error_is": "from the 0.14 eV by which such a contact's cells usually scatter", "chemical_potentials_against_the_elements_eV": {"Si": 0.0, "Zr": -0.93, "Ga": -0.46}, "cells": [{"contact_face": "(010)", "contact_strains_percent": [1.1, -5.6], "area_angstrom2": 62.8, "formula": "Ga40Si90Zr27", "electron_barrier_eV": 0.38, "hole_barrier_eV": 0.74, "interface_energy_J_per_m2": 0.5, "rough_electron_barriers_at_the_semiconductors_upper_and_lower_faces_from_the_field_in_its_middle_eV": [0.23, 0.52], "k_mesh": [6, 2, 1], "largest_force_eV_per_angstrom": 0.042, "relaxation_settled": true, "thickest_mixed_layer_angstrom": 0.0, "contact_atoms": 67, "contact_atoms_over_3.6_angstrom_from_the_semiconductors": 50, "structure_from_the_learned_potential": {"lattice_angstrom": [[0.0, 5.44, 0.0], [-11.539, 0.0, 0.0], [2.39, -1.547, 47.678]], "species": ["Zr", "Zr", "Zr", "Zr", "Ga", "Ga", "Ga", "Ga", "Ga", "Ga", "Ga", "Ga", "Zr", "Zr", "Zr", "Zr", "Si", "Zr", "Si", "Si", "Si", "Si", "Si", "Si", "Si", "Si", "Si", "Si", "Si", "Si", "Si", "Si", "Si", "Si", "Si", "Si", "Si", "Si", "Si", "Si", "Si", "Si", "Si", "Si", "Si", "Si", "Si", "Si", "Si", "Si", "Si", "Si", "Si", "Si", "Si", "Si", "Si", "Si", "Si", "Si", "Si", "Si", "Si", "Si", "Si", "Si", "Si", "Si", "Si", "Si", "Si", "Si", "Si", "Si", "Si", "Si", "Si", "Si", "Si", "Si", "Si", "Si", "Si", "Si", "Si", "Si", "Si", "Si", "Si", "Si", "Si", "Si", "Si", "Si", "Si", "Si", "Si", "Si", "Si", "Si", "Si", "Si", "Si", "Si", "Si", "Si", "Si", "Zr", "Zr", "Zr", "Zr", "Zr", "Zr", "Ga", "Ga", "Ga", "Ga", "Ga", "Ga", "Ga", "Zr", "Zr", "Zr", "Ga", "Zr", "Ga", "Ga", "Ga", "Ga", "Ga", "Ga", "Ga", "Ga", "Zr", "Zr", "Zr", "Zr", "Ga", "Ga", "Ga", "Ga", "Ga", "Ga", "Ga", "Ga", "Zr", "Zr", "Zr", "Zr", "Ga", "Ga", "Ga", "Ga", "Ga", "Ga", "Ga", "Ga"], "cartesian_positions_angstrom": [[-4.366, 4.908, -18.528], [-7.264, 2.139, -18.521], [-1.485, 2.137, -18.514], [-10.156, 4.82, -18.503], [-1.499, 4.856, -18.094], [-4.367, 2.198, -18.029], [-7.284, 4.852, -18.024], [-10.118, 2.087, -17.976], [-5.867, 0.811, -16.372], [-2.899, 3.675, -16.317], [-0.136, 0.658, -16.307], [-8.654, 3.434, -16.242], [-5.754, 3.547, -15.704], [-11.494, 3.342, -15.7], [-3.136, 1.014, -15.609], [-8.711, 0.684, -15.538], [-1.148, 1.56, -13.692], [-2.084, 4.29, -13.682], [-5.867, 1.741, -13.651], [-10.221, 1.918, -13.655], [-7.055, 5.027, -13.645], [-4.659, 5.126, -13.645], [-10.978, 5.092, -13.625], [-1.821, 2.669, -11.576], [-3.905, 4.044, -11.561], [-7.636, 4.067, -11.56], [-9.637, 2.784, -11.552], [-5.786, 2.645, -11.478], [-11.507, 4.188, -11.478], [-9.588, 1.391, -9.644], [-7.696, 5.427, -9.636], [-3.827, 5.412, -9.631], [-1.935, 1.38, -9.61], [-5.759, 1.303, -9.59], [-11.528, 0.079, -9.581], [-5.763, 2.711, -7.695], [-9.607, 2.73, -7.703], [-11.53, 4.099, -7.696], [-7.686, 4.079, -7.701], [-1.92, 2.744, -7.69], [-3.842, 4.082, -7.688], [-1.917, 1.362, -5.776], [-9.611, 1.365, -5.778], [-5.768, 1.363, -5.767], [0.006, 0.005, -5.765], [-7.689, 0.0, -5.774], [-3.846, 0.006, -5.769], [0.0, 4.08, -3.846], [-7.693, 4.08, -3.846], [-3.846, 4.08, -3.846], [-9.616, 2.72, -3.846], [-5.77, 2.72, -3.846], [-1.923, 2.72, -3.846], [-9.616, 1.36, -1.923], [-5.77, 1.36, -1.923], [-1.923, 1.36, -1.923], [-7.693, 0.0, -1.923], [-3.846, 0.0, -1.923], [0.0, 0.0, -1.923], [-7.693, 4.08, 0.0], [-3.846, 4.08, 0.0], [0.0, 4.08, 0.0], [-5.77, 2.72, 0.0], [-1.923, 2.72, 0.0], [-9.616, 2.72, 0.0], [-5.77, 1.36, 1.923], [-1.923, 1.36, 1.923], [-9.616, 1.36, 1.923], [-3.846, 0.0, 1.923], [0.0, 0.0, 1.923], [-7.693, 0.0, 1.923], [-3.846, 4.08, 3.846], [0.0, 4.08, 3.846], [-7.693, 4.08, 3.846], [-1.923, 2.72, 3.846], [-9.616, 2.72, 3.846], [-5.77, 2.72, 3.846], [-1.926, 1.354, 5.766], [-9.618, 1.357, 5.771], [-5.773, 1.355, 5.767], [-0.005, -0.003, 5.772], [-7.696, -0.001, 5.773], [-3.849, -0.004, 5.776], [-3.851, 4.053, 7.688], [-9.62, 2.733, 7.685], [-5.782, 2.718, 7.684], [-11.548, 4.071, 7.692], [-1.928, 2.698, 7.697], [-7.698, 4.09, 7.705], [-9.632, 1.362, 9.595], [-5.763, 1.354, 9.597], [-3.87, 5.42, 9.605], [-11.533, 5.433, 9.612], [-1.934, 1.314, 9.612], [-7.696, 0.03, 9.628], [-1.933, 2.719, 11.473], [-7.734, 4.074, 11.502], [-0.04, 4.106, 11.547], [-5.858, 2.643, 11.558], [-9.593, 2.629, 11.561], [-3.808, 4.156, 11.574], [-6.602, 1.38, 13.55], [-0.771, 5.145, 13.594], [-8.99, 1.426, 13.6], [-1.471, 1.947, 13.643], [-6.842, 4.464, 13.681], [-3.222, 5.386, 13.687], [-9.773, 4.128, 13.792], [-4.226, 2.712, 13.794], [-10.92, 1.084, 15.544], [-5.143, 0.27, 15.644], [-7.573, 2.882, 15.707], [-1.786, 3.64, 15.716], [-8.138, 0.173, 16.234], [-2.158, 0.859, 16.305], [-4.774, 3.093, 16.45], [-10.446, 3.711, 16.456], [-3.434, 4.697, 18.04], [-0.541, 2.087, 18.055], [-6.303, 1.801, 18.097], [-6.354, 4.555, 18.521], [-9.195, 1.923, 18.524], [-0.549, 4.802, 18.57], [-9.199, 4.648, 18.504], [-3.402, 1.962, 18.628], [-2.01, 3.394, 20.532], [-10.614, 0.601, 20.541], [-7.794, 3.3, 20.534], [-4.873, 0.534, 20.494], [-10.688, 3.279, 20.525], [-7.708, 0.619, 20.531], [-4.911, 3.267, 20.531], [-1.935, 0.67, 20.562], [-0.534, 4.681, 22.502], [-9.2, 1.944, 22.512], [-6.319, 4.652, 22.485], [-3.444, 1.951, 22.489], [-0.563, 1.962, 22.979], [-9.198, 4.664, 22.948], [-6.306, 1.934, 22.978], [-3.428, 4.671, 22.97], [-10.64, 3.323, 24.804], [-7.756, 0.575, 24.79], [-4.866, 3.306, 24.793], [-1.999, 0.598, 24.794], [-1.987, 3.318, 25.25], [-10.644, 0.603, 25.235], [-7.753, 3.298, 25.241], [-4.878, 0.585, 25.251], [-3.456, 1.993, 27.212], [-0.52, 4.674, 27.198], [-9.219, 1.967, 27.207], [-6.312, 4.647, 27.223], [-0.559, 1.946, 27.204], [-9.165, 4.697, 27.198], [-6.332, 1.929, 27.204], [-3.401, 4.716, 27.2]]}, "structure_relaxed_in_r2scan": {"lattice_angstrom": [[0.0, 5.44, 0.0], [-11.539, 0.0, 0.0], [2.4, -1.532, 47.565]], "species": ["Zr", "Zr", "Zr", "Zr", "Ga", "Ga", "Ga", "Ga", "Ga", "Ga", "Ga", "Ga", "Zr", "Zr", "Zr", "Zr", "Si", "Zr", "Si", "Si", "Si", "Si", "Si", "Si", "Si", "Si", "Si", "Si", "Si", "Si", "Si", "Si", "Si", "Si", "Si", "Si", "Si", "Si", "Si", "Si", "Si", "Si", "Si", "Si", "Si", "Si", "Si", "Si", "Si", "Si", "Si", "Si", "Si", "Si", "Si", "Si", "Si", "Si", "Si", "Si", "Si", "Si", "Si", "Si", "Si", "Si", "Si", "Si", "Si", "Si", "Si", "Si", "Si", "Si", "Si", "Si", "Si", "Si", "Si", "Si", "Si", "Si", "Si", "Si", "Si", "Si", "Si", "Si", "Si", "Si", "Si", "Si", "Si", "Si", "Si", "Si", "Si", "Si", "Si", "Si", "Si", "Si", "Si", "Si", "Si", "Si", "Si", "Zr", "Zr", "Zr", "Zr", "Zr", "Zr", "Ga", "Ga", "Ga", "Ga", "Ga", "Ga", "Ga", "Zr", "Zr", "Zr", "Ga", "Zr", "Ga", "Ga", "Ga", "Ga", "Ga", "Ga", "Ga", "Ga", "Zr", "Zr", "Zr", "Zr", "Ga", "Ga", "Ga", "Ga", "Ga", "Ga", "Ga", "Ga", "Zr", "Zr", "Zr", "Zr", "Ga", "Ga", "Ga", "Ga", "Ga", "Ga", "Ga", "Ga"], "cartesian_positions_angstrom": [[-4.372, 4.892, -18.511], [-7.268, 2.135, -18.512], [-1.505, 2.124, -18.488], [-10.144, 4.8, -18.482], [-1.486, 4.844, -18.095], [-4.379, 2.182, -17.995], [-7.29, 4.848, -17.983], [-10.133, 2.063, -17.956], [-5.881, 0.818, -16.349], [-2.892, 3.664, -16.333], [-0.158, 0.643, -16.292], [-8.655, 3.395, -16.278], [-5.744, 3.552, -15.698], [-11.51, 3.32, -15.675], [-3.139, 0.998, -15.6], [-8.768, 0.622, -15.514], [-1.152, 1.581, -13.719], [-2.087, 4.301, -13.68], [-5.876, 1.756, -13.655], [-10.235, 1.93, -13.667], [-7.068, 5.034, -13.644], [-4.665, 5.138, -13.673], [-10.976, 5.057, -13.658], [-1.797, 2.667, -11.588], [-3.926, 4.038, -11.578], [-7.64, 4.068, -11.548], [-9.627, 2.758, -11.55], [-5.799, 2.635, -11.469], [-11.477, 4.189, -11.478], [-9.585, 1.389, -9.635], [-7.7, 5.42, -9.628], [-3.825, 5.407, -9.653], [-1.938, 1.382, -9.62], [-5.761, 1.291, -9.584], [-11.528, 0.083, -9.587], [-5.761, 2.708, -7.699], [-9.607, 2.73, -7.701], [-11.531, 4.099, -7.703], [-7.686, 4.074, -7.699], [-1.921, 2.741, -7.696], [-3.842, 4.081, -7.701], [-1.918, 1.362, -5.778], [-9.614, 1.363, -5.778], [-5.765, 1.365, -5.767], [0.004, 0.0, -5.768], [-7.687, 0.0, -5.776], [-3.845, 0.003, -5.775], [0.0, 4.08, -3.846], [-7.693, 4.08, -3.846], [-3.846, 4.08, -3.846], [-9.616, 2.72, -3.846], [-5.77, 2.72, -3.846], [-1.923, 2.72, -3.846], [-9.616, 1.36, -1.923], [-5.77, 1.36, -1.923], [-1.923, 1.36, -1.923], [-7.693, 0.0, -1.923], [-3.846, 0.0, -1.923], [0.0, 0.0, -1.923], [-7.693, 4.08, 0.0], [-3.846, 4.08, 0.0], [0.0, 4.08, 0.0], [-5.77, 2.72, 0.0], [-1.923, 2.72, 0.0], [-9.616, 2.72, 0.0], [-5.77, 1.36, 1.923], [-1.923, 1.36, 1.923], [-9.616, 1.36, 1.923], [-3.846, 0.0, 1.923], [0.0, 0.0, 1.923], [-7.693, 0.0, 1.923], [-3.846, 4.08, 3.846], [0.0, 4.08, 3.846], [-7.693, 4.08, 3.846], [-1.923, 2.72, 3.846], [-9.616, 2.72, 3.846], [-5.77, 2.72, 3.846], [-1.923, 1.355, 5.77], [-9.617, 1.358, 5.777], [-5.776, 1.357, 5.772], [-0.002, -0.007, 5.778], [-7.695, -0.006, 5.779], [-3.848, -0.004, 5.777], [-3.847, 4.049, 7.689], [-9.619, 2.731, 7.697], [-5.78, 2.715, 7.696], [-11.548, 4.073, 7.707], [-1.924, 2.694, 7.706], [-7.698, 4.09, 7.722], [-9.63, 1.366, 9.613], [-5.75, 1.345, 9.608], [-3.862, 5.408, 9.603], [-11.528, 5.431, 9.635], [-1.931, 1.31, 9.622], [-7.692, 0.032, 9.646], [-1.937, 2.696, 11.498], [-7.709, 4.059, 11.512], [-0.069, 4.11, 11.568], [-5.851, 2.624, 11.559], [-9.594, 2.616, 11.589], [-3.795, 4.173, 11.587], [-6.598, 1.465, 13.599], [-0.784, 5.147, 13.637], [-8.999, 1.409, 13.639], [-1.451, 1.975, 13.697], [-6.912, 4.526, 13.704], [-3.228, 5.403, 13.703], [-9.798, 4.132, 13.8], [-4.203, 2.732, 13.8], [-10.897, 1.03, 15.592], [-5.137, 0.292, 15.642], [-7.617, 2.939, 15.731], [-1.807, 3.649, 15.747], [-8.051, 0.253, 16.251], [-2.143, 0.854, 16.367], [-4.769, 3.112, 16.48], [-10.49, 3.66, 16.48], [-3.433, 4.71, 18.085], [-0.549, 2.093, 18.087], [-6.305, 1.82, 18.089], [-6.332, 4.576, 18.548], [-9.206, 1.946, 18.551], [-0.538, 4.799, 18.59], [-9.18, 4.673, 18.387], [-3.4, 1.978, 18.653], [-2.014, 3.4, 20.549], [-10.601, 0.591, 20.557], [-7.79, 3.328, 20.543], [-4.859, 0.542, 20.517], [-10.687, 3.294, 20.548], [-7.706, 0.628, 20.532], [-4.918, 3.269, 20.565], [-1.937, 0.668, 20.589], [-0.539, 4.694, 22.53], [-9.196, 1.96, 22.519], [-6.324, 4.679, 22.505], [-3.434, 1.954, 22.523], [-0.55, 1.972, 22.902], [-9.2, 4.678, 22.903], [-6.313, 1.961, 22.893], [-3.43, 4.672, 22.889], [-10.636, 3.323, 24.787], [-7.756, 0.597, 24.773], [-4.87, 3.317, 24.79], [-1.998, 0.598, 24.781], [-1.984, 3.32, 25.143], [-10.638, 0.601, 25.143], [-7.758, 3.318, 25.154], [-4.879, 0.593, 25.133], [-3.454, 1.994, 27.123], [-0.513, 4.661, 27.117], [-9.22, 1.967, 27.132], [-6.297, 4.647, 27.14], [-0.573, 1.935, 27.103], [-9.166, 4.693, 27.124], [-6.336, 1.926, 27.092], [-3.404, 4.714, 27.089]]}}, {"contact_face": "(001)", "contact_strains_percent": [3.2, -1.5], "area_angstrom2": 104.6, "formula": "Ga51Si130Zr33", "electron_barrier_eV": 0.39, "hole_barrier_eV": 0.73, "interface_energy_J_per_m2": 1.0, "rough_electron_barriers_at_the_semiconductors_upper_and_lower_faces_from_the_field_in_its_middle_eV": [0.33, 0.46], "k_mesh": [4, 2, 1], "largest_force_eV_per_angstrom": 0.118, "relaxation_settled": true, "thickest_mixed_layer_angstrom": 2.3, "contact_atoms": 84, "contact_atoms_over_3.6_angstrom_from_the_semiconductors": 56, "structure_from_the_learned_potential": {"lattice_angstrom": [[3.846, 5.44, 0.0], [-11.539, 10.879, 0.0], [3.051, -2.261, 39.642]], "species": ["Ga", "Ga", "Ga", "Ga", "Ga", "Ga", "Ga", "Ga", "Ga", "Ga", "Ga", "Ga", "Zr", "Si", "Zr", "Zr", "Zr", "Zr", "Zr", "Zr", "Ga", "Ga", "Zr", "Si", "Si", "Si", "Si", "Si", "Si", "Si", "Si", "Si", "Ga", "Si", "Si", "Si", "Si", "Si", "Si", "Si", "Si", "Si", "Si", "Si", "Si", "Si", "Si", "Si", "Si", "Si", "Si", "Si", "Si", "Si", "Si", "Si", "Si", "Si", "Si", "Si", "Si", "Si", "Si", "Si", "Si", "Si", "Si", "Si", "Si", "Si", "Si", "Si", "Si", "Si", "Si", "Si", "Si", "Si", "Si", "Si", "Si", "Si", "Si", "Si", "Si", "Si", "Si", "Si", "Si", "Si", "Si", "Si", "Si", "Si", "Si", "Si", "Si", "Si", "Si", "Si", "Si", "Si", "Si", "Si", "Si", "Si", "Si", "Si", "Si", "Si", "Si", "Si", "Si", "Si", "Si", "Si", "Si", "Si", "Si", "Si", "Si", "Si", "Si", "Si", "Si", "Si", "Si", "Si", "Si", "Si", "Si", "Si", "Si", "Si", "Si", "Si", "Si", "Si", "Si", "Si", "Si", "Si", "Si", "Zr", "Si", "Si", "Si", "Si", "Si", "Si", "Si", "Si", "Si", "Si", "Zr", "Zr", "Ga", "Ga", "Zr", "Zr", "Zr", "Zr", "Ga", "Zr", "Zr", "Ga", "Ga", "Ga", "Ga", "Ga", "Ga", "Ga", "Ga", "Ga", "Ga", "Ga", "Ga", "Ga", "Ga", "Ga", "Ga", "Ga", "Zr", "Zr", "Zr", "Zr", "Zr", "Zr", "Zr", "Zr", "Ga", "Ga", "Ga", "Ga", "Ga", "Ga", "Ga", "Ga", "Ga", "Ga", "Ga", "Ga", "Ga", "Ga", "Ga", "Ga", "Zr", "Zr", "Zr", "Zr", "Zr", "Zr", "Zr", "Zr"], "cartesian_positions_angstrom": [[-3.72, 4.591, -15.775], [-5.033, 13.639, -15.686], [-6.339, 9.702, -15.679], [-5.093, 6.931, -15.692], [-3.721, 11.198, -15.662], [-2.511, 8.355, -15.682], [-1.196, 5.683, -15.639], [-7.638, 12.62, -15.623], [1.649, 7.038, -15.555], [0.254, 3.122, -15.513], [-10.178, 11.394, -15.524], [2.708, 4.385, -15.458], [-2.091, 3.673, -13.745], [-0.605, 7.633, -13.744], [-6.957, 7.909, -13.662], [-6.635, 14.657, -13.68], [-5.841, 11.435, -13.661], [-1.808, 10.098, -13.65], [-3.113, 6.594, -13.577], [0.848, 5.374, -13.466], [-4.422, 9.041, -13.327], [-8.777, 11.805, -13.295], [-0.116, 1.383, -13.202], [-7.779, 9.926, -11.974], [-3.718, 11.121, -11.921], [-5.263, 6.946, -11.866], [3.271, 4.566, -11.734], [-5.304, 13.367, -11.728], [1.869, 2.703, -11.672], [-3.746, 4.414, -11.615], [-0.299, 3.796, -11.54], [-2.264, 2.34, -11.497], [-1.951, 8.249, -11.516], [-7.665, 10.949, -9.792], [-9.626, 12.278, -9.684], [3.781, 5.495, -9.642], [-0.105, 5.265, -9.619], [-5.726, 12.353, -9.62], [-1.899, 6.803, -9.571], [-3.8, 11.035, -9.558], [-5.622, 6.75, -9.537], [1.779, 6.69, -9.478], [-3.752, 5.386, -9.481], [-7.674, 9.585, -7.811], [-3.796, 9.535, -7.733], [-9.615, 13.59, -7.717], [-7.714, 14.99, -7.721], [-5.735, 8.234, -7.735], [-1.892, 8.157, -7.658], [-5.77, 13.679, -7.703], [-1.965, 2.648, -7.601], [-0.047, 3.995, -7.656], [-3.815, 4.041, -7.598], [-5.758, 12.267, -5.796], [-1.922, 6.791, -5.751], [-5.766, 6.84, -5.801], [-9.603, 12.238, -5.782], [1.917, 6.741, -5.713], [-7.673, 10.882, -5.809], [-3.856, 5.463, -5.743], [-3.832, 10.899, -5.792], [-11.529, 10.872, -5.77], [-0.018, 5.409, -5.767], [-7.693, 9.519, -3.846], [-3.846, 4.08, -3.846], [-3.846, 9.519, -3.846], [-7.693, 14.959, -3.846], [0.0, 4.08, -3.846], [-5.77, 13.599, -3.846], [-1.923, 8.159, -3.846], [-5.77, 8.159, -3.846], [-9.616, 13.599, -3.846], [-1.923, 2.72, -3.846], [-5.77, 12.239, -1.923], [-1.923, 6.8, -1.923], [-5.77, 6.8, -1.923], [-9.616, 12.239, -1.923], [1.923, 6.8, -1.923], [-7.693, 10.879, -1.923], [-3.846, 5.44, -1.923], [-3.846, 10.879, -1.923], [-11.539, 10.879, -1.923], [0.0, 5.44, -1.923], [-7.693, 9.519, 0.0], [-3.846, 4.08, 0.0], [-3.846, 9.519, 0.0], [-7.693, 14.959, 0.0], [0.0, 4.08, 0.0], [-5.77, 13.599, 0.0], [-1.923, 8.159, 0.0], [-5.77, 8.159, 0.0], [-9.616, 13.599, 0.0], [-1.923, 2.72, 0.0], [-5.77, 12.239, 1.923], [-1.923, 6.8, 1.923], [-5.77, 6.8, 1.923], [-9.616, 12.239, 1.923], [1.923, 6.8, 1.923], [-7.693, 10.879, 1.923], [-3.846, 5.44, 1.923], [-3.846, 10.879, 1.923], [-11.539, 10.879, 1.923], [0.0, 5.44, 1.923], [-7.693, 9.519, 3.846], [-3.846, 4.08, 3.846], [-3.846, 9.519, 3.846], [-7.693, 14.959, 3.846], [0.0, 4.08, 3.846], [-5.77, 13.599, 3.846], [-1.923, 8.159, 3.846], [-5.77, 8.159, 3.846], [-9.616, 13.599, 3.846], [-1.923, 2.72, 3.846], [-5.794, 12.211, 5.758], [-1.937, 6.769, 5.757], [-5.776, 6.774, 5.762], [-9.619, 12.255, 5.772], [1.952, 6.851, 5.814], [-7.718, 10.859, 5.772], [-3.861, 5.409, 5.779], [-3.862, 10.865, 5.775], [-11.537, 10.898, 5.763], [0.03, 5.479, 5.752], [-7.732, 9.43, 7.652], [0.06, 4.198, 7.707], [-3.869, 4.039, 7.707], [-9.604, 13.634, 7.688], [-5.785, 8.114, 7.692], [-3.883, 9.505, 7.705], [-1.965, 8.143, 7.666], [-5.822, 13.54, 7.69], [-7.684, 14.968, 7.67], [-1.849, 2.808, 7.77], [0.089, 5.69, 9.575], [-7.765, 10.736, 9.582], [-5.873, 12.127, 9.587], [-3.904, 10.867, 9.628], [-9.546, 12.238, 9.576], [-11.478, 10.9, 9.586], [-5.828, 6.789, 9.646], [-2.074, 6.815, 9.608], [-4.004, 5.304, 9.666], [2.097, 6.998, 9.79], [-2.032, 4.719, 11.435], [0.641, 4.414, 11.421], [-7.945, 9.349, 11.51], [-5.925, 8.155, 11.58], [-9.471, 13.501, 11.569], [-2.61, 7.806, 11.677], [-7.377, 15.174, 11.618], [-5.898, 13.188, 11.68], [-4.186, 9.797, 11.708], [-0.604, 9.23, 12.025], [-0.699, 2.354, 11.935], [-6.432, 10.664, 13.523], [-3.835, 12.532, 13.6], [2.33, 5.437, 13.512], [-1.246, 6.796, 13.606], [-3.796, 5.752, 13.802], [-10.527, 11.98, 13.678], [-2.678, 2.609, 13.911], [-7.73, 13.805, 13.812], [-9.028, 9.618, 13.821], [-2.593, 9.355, 13.927], [-0.096, 4.299, 13.98], [-5.14, 8.18, 14.011], [-7.122, 8.944, 15.724], [-8.342, 11.658, 15.701], [-5.859, 6.108, 15.773], [-5.85, 12.764, 15.723], [-4.533, 10.456, 15.762], [-3.096, 7.452, 15.853], [0.592, 6.182, 15.861], [-7.204, 15.718, 15.784], [1.797, 3.236, 15.802], [-2.063, 4.748, 15.925], [-0.647, 2.098, 15.863], [-0.612, 9.089, 15.91], [2.529, 5.46, 17.886], [-9.029, 9.55, 17.812], [-1.331, 6.849, 17.934], [-5.198, 8.226, 17.81], [-10.33, 12.02, 17.877], [-6.528, 10.695, 17.906], [-2.667, 2.551, 17.876], [-2.71, 9.386, 17.823], [-7.668, 13.829, 17.77], [-3.86, 12.53, 17.82], [0.028, 4.313, 17.861], [-3.875, 5.75, 17.922], [-7.082, 15.619, 19.923], [-7.11, 8.828, 19.931], [0.616, 6.161, 19.887], [-3.279, 7.579, 19.91], [1.886, 3.298, 19.906], [-5.842, 12.879, 19.917], [-2.027, 4.675, 19.883], [-5.916, 6.072, 19.922], [-8.332, 11.783, 19.909], [-4.476, 10.4, 19.922], [-0.63, 2.187, 19.896], [-0.679, 9.012, 19.896], [2.537, 5.464, 21.975], [-9.0, 9.564, 21.983], [-1.357, 6.832, 21.942], [-5.207, 8.22, 22.024], [-10.349, 12.069, 21.974], [-6.52, 10.757, 21.895], [-2.688, 2.518, 21.933], [-2.687, 9.333, 21.97], [-7.652, 13.844, 22.055], [-3.85, 12.509, 22.081], [0.002, 4.353, 21.865], [-3.854, 5.68, 21.902]]}, "structure_relaxed_in_r2scan": {"lattice_angstrom": [[3.846, 5.44, 0.0], [-11.539, 10.879, 0.0], [3.072, -2.265, 39.624]], "species": ["Ga", "Ga", "Ga", "Ga", "Ga", "Ga", "Ga", "Ga", "Ga", "Ga", "Ga", "Ga", "Zr", "Si", "Zr", "Zr", "Zr", "Zr", "Zr", "Zr", "Ga", "Ga", "Zr", "Si", "Si", "Si", "Si", "Si", "Si", "Si", "Si", "Si", "Ga", "Si", "Si", "Si", "Si", "Si", "Si", "Si", "Si", "Si", "Si", "Si", "Si", "Si", "Si", "Si", "Si", "Si", "Si", "Si", "Si", "Si", "Si", "Si", "Si", "Si", "Si", "Si", "Si", "Si", "Si", "Si", "Si", "Si", "Si", "Si", "Si", "Si", "Si", "Si", "Si", "Si", "Si", "Si", "Si", "Si", "Si", "Si", "Si", "Si", "Si", "Si", "Si", "Si", "Si", "Si", "Si", "Si", "Si", "Si", "Si", "Si", "Si", "Si", "Si", "Si", "Si", "Si", "Si", "Si", "Si", "Si", "Si", "Si", "Si", "Si", "Si", "Si", "Si", "Si", "Si", "Si", "Si", "Si", "Si", "Si", "Si", "Si", "Si", "Si", "Si", "Si", "Si", "Si", "Si", "Si", "Si", "Si", "Si", "Si", "Si", "Si", "Si", "Si", "Si", "Si", "Si", "Si", "Si", "Si", "Si", "Zr", "Si", "Si", "Si", "Si", "Si", "Si", "Si", "Si", "Si", "Si", "Zr", "Zr", "Ga", "Ga", "Zr", "Zr", "Zr", "Zr", "Ga", "Zr", "Zr", "Ga", "Ga", "Ga", "Ga", "Ga", "Ga", "Ga", "Ga", "Ga", "Ga", "Ga", "Ga", "Ga", "Ga", "Ga", "Ga", "Ga", "Zr", "Zr", "Zr", "Zr", "Zr", "Zr", "Zr", "Zr", "Ga", "Ga", "Ga", "Ga", "Ga", "Ga", "Ga", "Ga", "Ga", "Ga", "Ga", "Ga", "Ga", "Ga", "Ga", "Ga", "Zr", "Zr", "Zr", "Zr", "Zr", "Zr", "Zr", "Zr"], "cartesian_positions_angstrom": [[-3.74, 4.545, -15.775], [-5.068, 13.693, -15.651], [-6.366, 9.739, -15.662], [-5.107, 6.926, -15.671], [-3.745, 11.206, -15.658], [-2.515, 8.392, -15.678], [-1.218, 5.641, -15.624], [-7.652, 12.597, -15.617], [1.633, 7.053, -15.565], [0.209, 3.14, -15.51], [-10.218, 11.408, -15.519], [2.675, 4.372, -15.481], [-2.117, 3.66, -13.73], [-0.621, 7.668, -13.793], [-6.937, 7.917, -13.658], [-6.719, 14.65, -13.64], [-5.841, 11.436, -13.638], [-1.819, 10.107, -13.626], [-3.095, 6.573, -13.591], [0.846, 5.423, -13.479], [-4.415, 9.022, -13.31], [-8.755, 11.814, -13.308], [-0.089, 1.418, -13.19], [-7.824, 9.921, -11.976], [-3.729, 11.085, -11.919], [-5.275, 6.951, -11.872], [3.237, 4.625, -11.694], [-5.297, 13.358, -11.734], [1.903, 2.707, -11.673], [-3.724, 4.391, -11.62], [-0.293, 3.771, -11.564], [-2.236, 2.292, -11.489], [-1.925, 8.28, -11.52], [-7.662, 10.924, -9.788], [-9.608, 12.284, -9.678], [3.792, 5.499, -9.597], [-0.098, 5.25, -9.623], [-5.731, 12.351, -9.62], [-1.892, 6.796, -9.589], [-3.809, 11.012, -9.562], [-5.632, 6.746, -9.542], [1.783, 6.685, -9.445], [-3.747, 5.374, -9.49], [-7.676, 9.579, -7.802], [-3.794, 9.519, -7.735], [-9.612, 13.592, -7.711], [-7.706, 14.983, -7.697], [-5.735, 8.228, -7.735], [-1.885, 8.143, -7.669], [-5.77, 13.67, -7.698], [-1.972, 2.651, -7.582], [-0.049, 3.99, -7.658], [-3.816, 4.046, -7.593], [-5.756, 12.262, -5.796], [-1.923, 6.792, -5.753], [-5.769, 6.84, -5.804], [-9.599, 12.238, -5.78], [1.916, 6.739, -5.705], [-7.673, 10.877, -5.809], [-3.859, 5.465, -5.741], [-3.832, 10.89, -5.802], [-11.527, 10.873, -5.763], [-0.02, 5.407, -5.768], [-7.693, 9.519, -3.846], [-3.846, 4.08, -3.846], [-3.846, 9.519, -3.846], [-7.693, 14.959, -3.846], [0.0, 4.08, -3.846], [-5.77, 13.599, -3.846], [-1.923, 8.159, -3.846], [-5.77, 8.159, -3.846], [-9.616, 13.599, -3.846], [-1.923, 2.72, -3.846], [-5.77, 12.239, -1.923], [-1.923, 6.8, -1.923], [-5.77, 6.8, -1.923], [-9.616, 12.239, -1.923], [1.923, 6.8, -1.923], [-7.693, 10.879, -1.923], [-3.846, 5.44, -1.923], [-3.846, 10.879, -1.923], [-11.539, 10.879, -1.923], [0.0, 5.44, -1.923], [-7.693, 9.519, 0.0], [-3.846, 4.08, 0.0], [-3.846, 9.519, 0.0], [-7.693, 14.959, 0.0], [0.0, 4.08, 0.0], [-5.77, 13.599, 0.0], [-1.923, 8.159, 0.0], [-5.77, 8.159, 0.0], [-9.616, 13.599, 0.0], [-1.923, 2.72, 0.0], [-5.77, 12.239, 1.923], [-1.923, 6.8, 1.923], [-5.77, 6.8, 1.923], [-9.616, 12.239, 1.923], [1.923, 6.8, 1.923], [-7.693, 10.879, 1.923], [-3.846, 5.44, 1.923], [-3.846, 10.879, 1.923], [-11.539, 10.879, 1.923], [0.0, 5.44, 1.923], [-7.693, 9.519, 3.846], [-3.846, 4.08, 3.846], [-3.846, 9.519, 3.846], [-7.693, 14.959, 3.846], [0.0, 4.08, 3.846], [-5.77, 13.599, 3.846], [-1.923, 8.159, 3.846], [-5.77, 8.159, 3.846], [-9.616, 13.599, 3.846], [-1.923, 2.72, 3.846], [-5.793, 12.213, 5.76], [-1.941, 6.772, 5.764], [-5.776, 6.777, 5.764], [-9.62, 12.26, 5.777], [1.95, 6.857, 5.816], [-7.717, 10.858, 5.774], [-3.864, 5.403, 5.786], [-3.861, 10.863, 5.776], [-11.54, 10.9, 5.761], [0.028, 5.481, 5.753], [-7.733, 9.429, 7.656], [0.061, 4.211, 7.713], [-3.872, 4.036, 7.725], [-9.6, 13.641, 7.69], [-5.784, 8.111, 7.694], [-3.881, 9.504, 7.705], [-1.972, 8.131, 7.68], [-5.828, 13.543, 7.689], [-7.679, 14.977, 7.666], [-1.848, 2.816, 7.774], [0.078, 5.705, 9.579], [-7.762, 10.733, 9.581], [-5.881, 12.146, 9.592], [-3.916, 10.876, 9.616], [-9.538, 12.26, 9.59], [-11.461, 10.897, 9.587], [-5.83, 6.785, 9.644], [-2.113, 6.827, 9.649], [-4.022, 5.281, 9.706], [2.114, 6.991, 9.783], [-2.009, 4.692, 11.474], [0.634, 4.403, 11.394], [-7.948, 9.355, 11.534], [-5.898, 8.176, 11.577], [-9.391, 13.566, 11.582], [-2.64, 7.895, 11.68], [-7.346, 15.158, 11.592], [-5.881, 13.154, 11.712], [-4.204, 9.857, 11.712], [-0.615, 9.23, 12.002], [-0.711, 2.306, 11.923], [-6.417, 10.682, 13.59], [-3.82, 12.56, 13.59], [2.341, 5.427, 13.559], [-1.273, 6.812, 13.649], [-3.8, 5.763, 13.782], [-10.509, 11.96, 13.618], [-2.696, 2.61, 13.866], [-7.687, 13.787, 13.794], [-8.994, 9.608, 13.892], [-2.626, 9.401, 13.904], [-0.105, 4.288, 13.923], [-5.145, 8.194, 14.038], [-7.118, 8.906, 15.752], [-8.358, 11.689, 15.7], [-5.85, 6.116, 15.768], [-5.844, 12.764, 15.743], [-4.494, 10.465, 15.784], [-3.086, 7.486, 15.839], [0.581, 6.182, 15.835], [-7.207, 15.696, 15.76], [1.788, 3.238, 15.771], [-2.044, 4.75, 15.891], [-0.655, 2.096, 15.828], [-0.604, 9.076, 15.893], [2.512, 5.457, 17.853], [-9.031, 9.554, 17.82], [-1.315, 6.857, 17.932], [-5.179, 8.229, 17.832], [-10.369, 12.036, 17.834], [-6.538, 10.713, 17.85], [-2.667, 2.572, 17.864], [-2.705, 9.417, 17.832], [-7.657, 13.811, 17.78], [-3.831, 12.525, 17.841], [0.042, 4.291, 17.836], [-3.837, 5.731, 17.881], [-7.091, 15.639, 19.904], [-7.108, 8.864, 19.917], [0.627, 6.139, 19.881], [-3.288, 7.56, 19.906], [1.859, 3.286, 19.898], [-5.862, 12.829, 19.915], [-2.021, 4.683, 19.889], [-5.9, 6.07, 19.922], [-8.341, 11.724, 19.888], [-4.488, 10.41, 19.9], [-0.624, 2.175, 19.899], [-0.663, 9.027, 19.889], [2.542, 5.469, 21.959], [-9.0, 9.567, 21.941], [-1.358, 6.839, 21.933], [-5.209, 8.214, 21.981], [-10.365, 12.078, 21.957], [-6.524, 10.756, 21.901], [-2.698, 2.541, 21.917], [-2.706, 9.358, 21.947], [-7.644, 13.832, 22.027], [-3.834, 12.493, 22.067], [0.022, 4.335, 21.898], [-3.836, 5.663, 21.935]]}}, {"contact_face": "(010)", "contact_strains_percent": [5.4, 0.6], "area_angstrom2": 104.6, "formula": "Ga60Si140Zr39", "electron_barrier_eV": 0.44, "hole_barrier_eV": 0.68, "interface_energy_J_per_m2": 0.96, "k_mesh": [4, 2, 1], "largest_force_eV_per_angstrom": 0.058, "relaxation_settled": true, "thickest_mixed_layer_angstrom": 0.5, "contact_atoms": 99, "contact_atoms_over_3.6_angstrom_from_the_semiconductors": 73, "structure_from_the_learned_potential": {"lattice_angstrom": [[-7.693, 5.44, 0.0], [-3.846, -10.879, 0.0], [-2.452, 5.248, 44.736]], "species": ["Zr", "Zr", "Zr", "Zr", "Zr", "Zr", "Ga", "Ga", "Ga", "Ga", "Ga", "Ga", "Ga", "Ga", "Ga", "Ga", "Ga", "Ga", "Zr", "Zr", "Zr", "Zr", "Zr", "Zr", "Si", "Si", "Zr", "Si", "Si", "Si", "Si", "Si", "Zr", "Si", "Si", "Si", "Si", "Si", "Si", "Si", "Si", "Si", "Si", "Si", "Si", "Si", "Si", "Si", "Si", "Si", "Si", "Si", "Si", "Si", "Si", "Si", "Si", "Si", "Si", "Si", "Si", "Si", "Si", "Si", "Si", "Si", "Si", "Si", "Si", "Si", "Si", "Si", "Si", "Si", "Si", "Si", "Si", "Si", "Si", "Si", "Si", "Si", "Si", "Si", "Si", "Si", "Si", "Si", "Si", "Si", "Si", "Si", "Si", "Si", "Si", "Si", "Si", "Si", "Si", "Si", "Si", "Si", "Si", "Si", "Si", "Si", "Si", "Si", "Si", "Si", "Si", "Si", "Si", "Si", "Si", "Si", "Si", "Si", "Si", "Si", "Si", "Si", "Si", "Si", "Si", "Si", "Si", "Si", "Si", "Si", "Si", "Si", "Si", "Si", "Si", "Si", "Si", "Si", "Si", "Si", "Si", "Si", "Si", "Si", "Si", "Si", "Si", "Si", "Si", "Si", "Si", "Si", "Si", "Si", "Si", "Si", "Si", "Si", "Si", "Si", "Zr", "Si", "Si", "Si", "Si", "Si", "Si", "Zr", "Zr", "Zr", "Zr", "Zr", "Zr", "Ga", "Ga", "Ga", "Ga", "Ga", "Ga", "Ga", "Ga", "Ga", "Ga", "Ga", "Ga", "Zr", "Zr", "Zr", "Zr", "Zr", "Zr", "Ga", "Ga", "Ga", "Ga", "Ga", "Ga", "Ga", "Ga", "Ga", "Ga", "Ga", "Ga", "Zr", "Zr", "Zr", "Zr", "Zr", "Zr", "Ga", "Ga", "Ga", "Ga", "Ga", "Ga", "Ga", "Ga", "Ga", "Ga", "Ga", "Ga", "Zr", "Zr", "Zr", "Zr", "Zr", "Zr", "Ga", "Ga", "Ga", "Ga", "Ga", "Ga", "Ga", "Ga", "Ga", "Ga", "Ga", "Ga"], "cartesian_positions_angstrom": [[-3.106, -0.754, -18.38], [-8.905, 1.052, -18.39], [-7.048, -2.606, -18.366], [-5.096, -6.271, -18.282], [-10.812, -4.416, -18.264], [-4.986, 2.864, -18.254], [-4.129, -3.517, -18.094], [-6.018, 0.176, -18.007], [-7.917, 3.747, -17.96], [-9.913, -1.697, -17.943], [-5.974, -8.962, -17.879], [-7.94, -5.327, -17.857], [-5.143, -1.683, -16.412], [-3.121, -5.361, -16.253], [-6.959, 2.034, -16.225], [-8.894, -3.423, -16.179], [-1.12, 0.004, -16.138], [-6.938, -7.158, -15.971], [-2.434, -2.588, -15.907], [-7.955, -0.679, -15.888], [-5.873, -4.423, -15.784], [-3.964, 0.907, -15.688], [-9.755, -6.166, -15.581], [-4.074, -8.111, -15.558], [-2.118, -4.558, -13.993], [-2.761, -0.76, -13.785], [-5.468, -1.395, -13.742], [-9.586, -3.846, -13.726], [-5.843, -9.328, -13.69], [-5.759, 1.448, -13.686], [-7.76, -5.453, -13.668], [-4.09, -5.808, -13.669], [-8.063, 2.967, -13.682], [-3.838, -10.638, -13.561], [-7.678, 0.106, -13.3], [-5.807, -4.156, -13.225], [-7.71, -6.746, -11.655], [-5.778, 2.769, -11.642], [-9.607, -2.707, -11.636], [-5.852, -8.194, -11.601], [-3.91, -6.873, -11.581], [-3.725, -1.369, -11.563], [-1.855, -2.765, -11.482], [-7.664, -1.358, -11.478], [-7.653, 4.245, -11.428], [-5.712, -2.739, -11.379], [-5.776, 1.397, -9.683], [-7.694, -5.442, -9.672], [-9.575, -4.03, -9.663], [-3.865, 0.013, -9.648], [-3.822, -5.483, -9.655], [-1.969, 1.388, -9.635], [-1.888, -4.126, -9.588], [-7.65, -0.007, -9.559], [-3.84, -10.772, -9.537], [-5.742, -4.126, -9.519], [-5.766, 2.73, -7.725], [-3.841, -1.352, -7.711], [-7.696, -6.782, -7.718], [-9.596, -2.705, -7.706], [-1.921, -2.719, -7.697], [-5.778, -8.144, -7.703], [-3.838, -6.805, -7.703], [-7.69, 4.087, -7.684], [-7.666, -1.362, -7.652], [-5.751, -2.723, -7.64], [-5.762, -4.098, -5.745], [-5.762, 1.373, -5.785], [-1.92, -4.075, -5.768], [-5.771, -9.512, -5.778], [-9.612, -4.075, -5.78], [-3.844, 0.004, -5.777], [-7.697, -5.44, -5.776], [-0.0, 0.008, -5.763], [-3.836, -5.446, -5.772], [-7.684, 0.015, -5.753], [-3.846, -1.36, -3.846], [-7.693, -6.8, -3.846], [-7.693, 4.08, -3.846], [-3.846, -6.8, -3.846], [-7.693, -1.36, -3.846], [-5.77, -8.159, -3.846], [-5.77, -2.72, -3.846], [-9.616, -2.72, -3.846], [-1.923, -2.72, -3.846], [-5.77, 2.72, -3.846], [-5.77, -9.519, -1.923], [-5.77, -4.08, -1.923], [-9.616, -4.08, -1.923], [-1.923, -4.08, -1.923], [-5.77, 1.36, -1.923], [-3.846, -5.44, -1.923], [-3.846, 0.0, -1.923], [-7.693, 0.0, -1.923], [0.0, 0.0, -1.923], [-7.693, -5.44, -1.923], [-3.846, -6.8, 0.0], [-3.846, -1.36, 0.0], [-7.693, -1.36, 0.0], [-7.693, 4.08, 0.0], [-7.693, -6.8, 0.0], [-1.923, -2.72, 0.0], [-5.77, -8.159, 0.0], [-5.77, 2.72, 0.0], [-9.616, -2.72, 0.0], [-5.77, -2.72, 0.0], [-1.923, -4.08, 1.923], [-5.77, -9.519, 1.923], [-5.77, 1.36, 1.923], [-9.616, -4.08, 1.923], [-5.77, -4.08, 1.923], [0.0, 0.0, 1.923], [-3.846, -5.44, 1.923], [-7.693, -5.44, 1.923], [-7.693, 0.0, 1.923], [-3.846, 0.0, 1.923], [-7.693, 4.08, 3.846], [-3.846, -6.8, 3.846], [-7.693, -6.8, 3.846], [-7.693, -1.36, 3.846], [-3.846, -1.36, 3.846], [-9.616, -2.72, 3.846], [-1.923, -2.72, 3.846], [-5.77, -2.72, 3.846], [-5.77, 2.72, 3.846], [-5.77, -8.159, 3.846], [-9.613, -4.082, 5.8], [-1.94, -4.099, 5.719], [-5.774, -4.088, 5.763], [-5.772, 1.378, 5.791], [-5.767, -9.526, 5.776], [-7.7, 0.017, 5.737], [0.003, -0.01, 5.796], [-3.852, 0.016, 5.762], [-7.691, -5.455, 5.79], [-3.858, -5.462, 5.781], [-1.952, -2.671, 7.567], [-7.722, -1.362, 7.62], [-5.787, -2.682, 7.645], [-3.86, -6.85, 7.699], [-7.666, -6.81, 7.732], [-5.756, 2.726, 7.746], [-3.877, -1.327, 7.691], [-5.767, -8.211, 7.734], [-7.681, 4.08, 7.754], [-9.621, -2.76, 7.776], [-2.009, -4.115, 9.378], [-7.703, 0.053, 9.491], [-4.01, -5.474, 9.599], [-5.814, -3.962, 9.588], [-7.642, -5.425, 9.644], [-1.896, 1.294, 9.668], [-5.727, 1.378, 9.696], [-3.824, -0.03, 9.662], [-9.592, -4.144, 9.734], [-7.676, 5.362, 9.756], [-1.901, -2.737, 11.216], [-7.614, -1.464, 11.231], [-5.672, -2.746, 11.648], [-3.759, -1.294, 11.673], [-2.167, -5.504, 11.72], [-7.278, -6.529, 11.713], [-7.626, 3.962, 11.724], [-4.793, -6.403, 11.745], [-9.475, -2.858, 11.734], [-5.862, -8.527, 11.757], [-5.542, 2.519, 11.776], [-3.705, 0.848, 13.603], [-9.408, -6.444, 13.63], [-3.669, -8.052, 13.653], [-5.56, -4.644, 13.716], [-1.852, -2.767, 13.787], [-7.558, -1.107, 13.842], [-0.747, -0.032, 13.943], [-6.563, 1.635, 14.062], [-8.497, -3.748, 14.088], [-4.63, -1.891, 14.192], [-6.582, -7.324, 14.234], [-2.686, -5.454, 14.368], [-7.475, 3.553, 15.796], [-5.544, -0.074, 15.878], [-5.592, -9.134, 15.907], [-7.568, -5.502, 15.939], [-9.457, -1.911, 15.97], [-3.669, -3.668, 16.018], [-10.458, -4.617, 16.206], [-4.646, 2.633, 16.246], [-2.635, -0.924, 16.247], [-6.559, -2.826, 16.28], [-4.67, -6.406, 16.302], [-8.414, 0.858, 16.327], [-9.43, -6.404, 18.141], [-7.5, -0.984, 18.181], [-3.651, 0.847, 18.162], [-3.626, -8.216, 18.158], [-5.558, -4.585, 18.199], [-1.741, -2.777, 18.178], [-8.498, -3.703, 18.153], [-6.534, 1.758, 18.189], [-6.569, -7.324, 18.175], [-2.701, -5.496, 18.188], [-4.618, -1.856, 18.156], [-0.766, -0.059, 18.185], [-10.391, -4.601, 20.062], [-8.458, 0.844, 20.075], [-4.63, 2.658, 20.064], [-4.628, -6.427, 20.068], [-6.552, -2.787, 20.063], [-2.702, -0.967, 20.062], [-7.509, -5.508, 20.426], [-5.589, -0.065, 20.429], [-5.588, -9.137, 20.429], [-9.434, -1.876, 20.414], [-3.664, -3.699, 20.408], [-7.511, 3.561, 20.433], [-8.468, -3.69, 22.261], [-6.554, 1.751, 22.281], [-6.548, -7.321, 22.267], [-2.702, -5.509, 22.257], [-4.631, -1.886, 22.259], [-0.78, -0.068, 22.276], [-9.429, -6.393, 22.61], [-7.514, -0.986, 22.626], [-3.661, 0.835, 22.608], [-3.658, -8.214, 22.619], [-5.577, -4.607, 22.626], [-1.757, -2.802, 22.609], [-4.604, 2.673, 24.467], [-6.517, -2.783, 24.535], [-2.676, -0.961, 24.484], [-10.412, -4.588, 24.506], [-4.615, -6.42, 24.551], [-8.44, 0.84, 24.517], [-7.491, -5.473, 24.511], [-5.612, -0.06, 24.508], [-5.552, -9.122, 24.51], [-9.435, -1.881, 24.519], [-3.678, -3.713, 24.51], [-7.515, 3.552, 24.488]]}, "structure_relaxed_in_r2scan": {"lattice_angstrom": [[-7.693, 5.44, 0.0], [-3.846, -10.879, 0.0], [-2.47, 5.218, 44.811]], "species": ["Zr", "Zr", "Zr", "Zr", "Zr", "Zr", "Ga", "Ga", "Ga", "Ga", "Ga", "Ga", "Ga", "Ga", "Ga", "Ga", "Ga", "Ga", "Zr", "Zr", "Zr", "Zr", "Zr", "Zr", "Si", "Si", "Zr", "Si", "Si", "Si", "Si", "Si", "Zr", "Si", "Si", "Si", "Si", "Si", "Si", "Si", "Si", "Si", "Si", "Si", "Si", "Si", "Si", "Si", "Si", "Si", "Si", "Si", "Si", "Si", "Si", "Si", "Si", "Si", "Si", "Si", "Si", "Si", "Si", "Si", "Si", "Si", "Si", "Si", "Si", "Si", "Si", "Si", "Si", "Si", "Si", "Si", "Si", "Si", "Si", "Si", "Si", "Si", "Si", "Si", "Si", "Si", "Si", "Si", "Si", "Si", "Si", "Si", "Si", "Si", "Si", "Si", "Si", "Si", "Si", "Si", "Si", "Si", "Si", "Si", "Si", "Si", "Si", "Si", "Si", "Si", "Si", "Si", "Si", "Si", "Si", "Si", "Si", "Si", "Si", "Si", "Si", "Si", "Si", "Si", "Si", "Si", "Si", "Si", "Si", "Si", "Si", "Si", "Si", "Si", "Si", "Si", "Si", "Si", "Si", "Si", "Si", "Si", "Si", "Si", "Si", "Si", "Si", "Si", "Si", "Si", "Si", "Si", "Si", "Si", "Si", "Si", "Si", "Si", "Si", "Si", "Zr", "Si", "Si", "Si", "Si", "Si", "Si", "Zr", "Zr", "Zr", "Zr", "Zr", "Zr", "Ga", "Ga", "Ga", "Ga", "Ga", "Ga", "Ga", "Ga", "Ga", "Ga", "Ga", "Ga", "Zr", "Zr", "Zr", "Zr", "Zr", "Zr", "Ga", "Ga", "Ga", "Ga", "Ga", "Ga", "Ga", "Ga", "Ga", "Ga", "Ga", "Ga", "Zr", "Zr", "Zr", "Zr", "Zr", "Zr", "Ga", "Ga", "Ga", "Ga", "Ga", "Ga", "Ga", "Ga", "Ga", "Ga", "Ga", "Ga", "Zr", "Zr", "Zr", "Zr", "Zr", "Zr", "Ga", "Ga", "Ga", "Ga", "Ga", "Ga", "Ga", "Ga", "Ga", "Ga", "Ga", "Ga"], "cartesian_positions_angstrom": [[-3.119, -0.74, -18.42], [-8.881, 1.062, -18.442], [-6.994, -2.574, -18.4], [-5.067, -6.258, -18.345], [-10.801, -4.403, -18.341], [-5.015, 2.897, -18.284], [-4.102, -3.5, -18.096], [-5.985, 0.201, -17.982], [-7.916, 3.781, -17.996], [-9.89, -1.689, -17.992], [-5.989, -8.933, -17.903], [-7.935, -5.287, -17.867], [-5.094, -1.692, -16.413], [-3.098, -5.34, -16.341], [-6.968, 2.077, -16.213], [-8.887, -3.404, -16.226], [-1.153, 0.076, -16.199], [-6.958, -7.125, -16.068], [-2.341, -2.588, -15.94], [-7.957, -0.657, -15.924], [-5.837, -4.429, -15.781], [-3.93, 0.909, -15.681], [-9.807, -6.1, -15.584], [-4.1, -8.05, -15.63], [-2.094, -4.648, -14.098], [-2.708, -0.773, -13.84], [-5.446, -1.425, -13.759], [-9.634, -3.882, -13.737], [-5.801, -9.349, -13.694], [-5.751, 1.379, -13.673], [-7.786, -5.513, -13.708], [-4.053, -5.859, -13.704], [-8.047, 2.876, -13.609], [-3.853, -10.733, -13.511], [-7.675, 0.049, -13.299], [-5.812, -4.22, -13.224], [-7.717, -6.766, -11.667], [-5.787, 2.744, -11.631], [-9.634, -2.739, -11.643], [-5.858, -8.226, -11.603], [-3.931, -6.878, -11.587], [-3.758, -1.33, -11.566], [-1.883, -2.706, -11.449], [-7.684, -1.396, -11.476], [-7.651, 4.23, -11.392], [-5.729, -2.778, -11.386], [-5.79, 1.387, -9.68], [-7.712, -5.457, -9.682], [-9.592, -4.042, -9.66], [-3.884, 0.008, -9.635], [-3.831, -5.491, -9.659], [-1.984, 1.381, -9.628], [-1.906, -4.119, -9.601], [-7.67, -0.017, -9.577], [-3.856, -10.774, -9.518], [-5.756, -4.148, -9.515], [-5.781, 2.725, -7.726], [-3.852, -1.365, -7.71], [-7.709, -6.789, -7.725], [-9.599, -2.707, -7.71], [-1.93, -2.73, -7.697], [-5.788, -8.149, -7.701], [-3.844, -6.811, -7.707], [-7.703, 4.083, -7.676], [-7.674, -1.361, -7.659], [-5.764, -2.732, -7.644], [-5.77, -4.101, -5.746], [-5.767, 1.37, -5.786], [-1.928, -4.076, -5.766], [-5.778, -9.514, -5.776], [-9.618, -4.075, -5.782], [-3.849, -0.002, -5.78], [-7.703, -5.445, -5.782], [-0.005, 0.007, -5.76], [-3.842, -5.45, -5.776], [-7.69, 0.012, -5.756], [-3.846, -1.36, -3.846], [-7.693, -6.8, -3.846], [-7.693, 4.08, -3.846], [-3.846, -6.8, -3.846], [-7.693, -1.36, -3.846], [-5.77, -8.159, -3.846], [-5.77, -2.72, -3.846], [-9.616, -2.72, -3.846], [-1.923, -2.72, -3.846], [-5.77, 2.72, -3.846], [-5.77, -9.519, -1.923], [-5.77, -4.08, -1.923], [-9.616, -4.08, -1.923], [-1.923, -4.08, -1.923], [-5.77, 1.36, -1.923], [-3.846, -5.44, -1.923], [-3.846, 0.0, -1.923], [-7.693, 0.0, -1.923], [0.0, 0.0, -1.923], [-7.693, -5.44, -1.923], [-3.846, -6.8, 0.0], [-3.846, -1.36, 0.0], [-7.693, -1.36, 0.0], [-7.693, 4.08, 0.0], [-7.693, -6.8, 0.0], [-1.923, -2.72, 0.0], [-5.77, -8.159, 0.0], [-5.77, 2.72, 0.0], [-9.616, -2.72, 0.0], [-5.77, -2.72, 0.0], [-1.923, -4.08, 1.923], [-5.77, -9.519, 1.923], [-5.77, 1.36, 1.923], [-9.616, -4.08, 1.923], [-5.77, -4.08, 1.923], [0.0, 0.0, 1.923], [-3.846, -5.44, 1.923], [-7.693, -5.44, 1.923], [-7.693, 0.0, 1.923], [-3.846, 0.0, 1.923], [-7.693, 4.08, 3.846], [-3.846, -6.8, 3.846], [-7.693, -6.8, 3.846], [-7.693, -1.36, 3.846], [-3.846, -1.36, 3.846], [-9.616, -2.72, 3.846], [-1.923, -2.72, 3.846], [-5.77, -2.72, 3.846], [-5.77, 2.72, 3.846], [-5.77, -8.159, 3.846], [-9.605, -4.061, 5.812], [-1.925, -4.102, 5.717], [-5.778, -4.084, 5.758], [-5.763, 1.381, 5.792], [-5.751, -9.519, 5.768], [-7.687, 0.015, 5.744], [0.018, -0.005, 5.805], [-3.837, 0.03, 5.742], [-7.691, -5.445, 5.778], [-3.855, -5.447, 5.773], [-1.924, -2.678, 7.559], [-7.698, -1.314, 7.669], [-5.775, -2.658, 7.623], [-3.854, -6.825, 7.691], [-7.653, -6.794, 7.711], [-5.734, 2.735, 7.739], [-3.85, -1.343, 7.635], [-5.756, -8.193, 7.708], [-7.664, 4.08, 7.764], [-9.613, -2.721, 7.782], [-1.974, -4.071, 9.414], [-7.636, 0.1, 9.564], [-4.001, -5.463, 9.589], [-5.789, -3.926, 9.562], [-7.643, -5.349, 9.569], [-1.903, 1.291, 9.611], [-5.634, 1.453, 9.716], [-3.82, -0.038, 9.565], [-9.622, -4.128, 9.714], [-7.689, 5.352, 9.775], [-1.96, -2.653, 11.249], [-7.623, -1.499, 11.264], [-5.635, -2.746, 11.64], [-3.82, -1.209, 11.621], [-2.156, -5.519, 11.715], [-7.288, -6.317, 11.679], [-7.649, 4.057, 11.842], [-4.839, -6.445, 11.727], [-9.529, -2.893, 11.737], [-6.04, -8.565, 11.702], [-4.798, 2.489, 11.772], [-3.698, 0.813, 13.684], [-9.437, -6.533, 13.601], [-3.766, -8.074, 13.613], [-5.633, -4.671, 13.695], [-1.68, -2.866, 13.798], [-7.601, -1.007, 13.909], [-0.753, -0.069, 14.022], [-6.557, 1.644, 14.1], [-8.562, -3.751, 14.069], [-4.64, -1.908, 14.179], [-6.594, -7.35, 14.267], [-2.705, -5.481, 14.354], [-7.457, 3.518, 15.854], [-5.577, -0.083, 15.916], [-5.576, -9.162, 15.907], [-7.59, -5.525, 15.915], [-9.502, -1.934, 15.938], [-3.698, -3.686, 15.935], [-10.444, -4.635, 16.244], [-4.639, 2.63, 16.318], [-2.673, -0.956, 16.281], [-6.591, -2.853, 16.285], [-4.675, -6.424, 16.314], [-8.476, 0.824, 16.369], [-9.468, -6.437, 18.178], [-7.538, -1.015, 18.21], [-3.675, 0.82, 18.199], [-3.675, -8.24, 18.18], [-5.607, -4.608, 18.204], [-1.745, -2.794, 18.2], [-8.504, -3.724, 18.18], [-6.535, 1.722, 18.219], [-6.578, -7.328, 18.221], [-2.74, -5.516, 18.223], [-4.637, -1.886, 18.169], [-0.781, -0.093, 18.193], [-10.406, -4.614, 20.079], [-8.477, 0.822, 20.111], [-4.635, 2.645, 20.098], [-4.648, -6.428, 20.093], [-6.553, -2.803, 20.079], [-2.724, -0.986, 20.079], [-7.516, -5.516, 20.472], [-5.597, -0.079, 20.466], [-5.598, -9.14, 20.472], [-9.444, -1.894, 20.463], [-3.682, -3.709, 20.458], [-7.526, 3.548, 20.465], [-8.478, -3.701, 22.261], [-6.553, 1.737, 22.29], [-6.551, -7.324, 22.279], [-2.716, -5.522, 22.275], [-4.638, -1.889, 22.266], [-0.789, -0.079, 22.272], [-9.439, -6.404, 22.644], [-7.521, -0.999, 22.656], [-3.668, 0.832, 22.641], [-3.669, -8.231, 22.655], [-5.585, -4.61, 22.665], [-1.764, -2.8, 22.631], [-4.615, 2.66, 24.506], [-6.56, -2.803, 24.565], [-2.694, -0.98, 24.508], [-10.419, -4.586, 24.556], [-4.607, -6.426, 24.579], [-8.487, 0.817, 24.553], [-7.495, -5.51, 24.542], [-5.622, -0.078, 24.523], [-5.56, -9.117, 24.548], [-9.456, -1.886, 24.558], [-3.68, -3.703, 24.541], [-7.52, 3.552, 24.506]]}}], "notes_on_the_results": {"notes": ["in 1 of its 3 cells the two crystals have mixed, so the interface isn't abrupt: the barrier there is that of the mixed layer found, and not of the contact's own crystal and face, and the interface energy includes the heat of that reaction, as far as this thin cell and short search let it go", "the search could add or remove atoms at the chemical potentials given, as if from a reservoir, and the interface energy includes what that gained; had the two crystals been their only source, with pure elements left over, the same cells would give 1.49 J/m², or less if those elements reacted in turn"]}, "run_times": ["structure search with the learned potential PET-MAD, 3 runs (157 to 239 atoms): 772 to 1,331 s each on 16 vCPUs (AMD EPYC).", "r²SCAN relaxation in our DFT code, 2 runs (157 to 214 atoms): 181 to 314 s each on 16 vCPUs (AMD EPYC).", "r²SCAN single point in our DFT code (157 atoms): 521 s on 16 vCPUs (AMD EPYC).", "r²SCAN single point in our DFT code (214 atoms): 164 s on 16 vCPUs (AMD EPYC).", "r²SCAN relaxation in our DFT code (239 atoms): 292 s on 60 vCPUs (AMD EPYC).", "r²SCAN single point in our DFT code (239 atoms): 228 s on 60 vCPUs (Intel Xeon)."]}